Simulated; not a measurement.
{"what": "The least recoil energy that knocks H off a surface, as in sputtering and in the ion step of plasma atomic layer etching", "surface": "aminated monoclinic HfO₂(001), with 3.8 bridging NH₂ and 3.8 bridging OH per nm²", "kick": "It's given to the H atom, along the outward normal.", "series": "Other records change the material, its ending, the modifier, its coverage, the kicked atoms or the angle.", "method": "Born–Oppenheimer molecular dynamics in plane-wave PAW DFT, with r²SCAN in VASP, a cutoff of 400 eV and no dipole correction. It has Γ alone, Gaussian smearing of 0.08 eV, whose free energy it follows, and the PAW files H, Hf_pv, N and O.", "search": "The kicked atoms are given one common velocity, and the rest start still, at 0 K. Velocity Verlet moves them on VASP's forces, with no thermostat and a time step that keeps each move under about 0.1 Å. As bonds stretch, the electrons are solved again from spin-polarised starts, and a lower state is taken. A trial near the threshold then goes back to about where that state became the lower. The energy that it still gains is added to the outward motion of the kicked atoms and their ligands. A trial ends once the leading atom has turned back, or has come clear, with whatever it carries, by 2.5 Å more than the covalent radii's sum and at least 4 Å, or by 0.8 Å less once it's over the whole slab and pulled by under 0.2 eV/Å. One that does neither in 1.6 ps or 700 steps, or that nears the slab's next image, counts as not leaving. One that is clear counts as leaving if it has energy to spare. That is its kinetic energy along the normal, less the binding that remains and the numerical drift of the total energy, of which a hot molecule, or one with atoms that weren't kicked, is charged only its rise's share. The binding comes from the slab and the fragment calculated apart, each neutral and as it stands. Kicks are tried until one that takes it off and one that doesn't lie within 6%. That assumes that a stronger kick never does less, which can fail where the atom runs into others or can take them with it. Where that seemed likely, a weaker kick was tried too.", "limits": "This is one site and one direction, and counts only the first flight. What leaves is taken to be neutral, and the electrons stay in their lowest state that was found. Their total spin is free to change, which a real flight may be too quick for, and would then cost more. There are no vibrations, which would spread the threshold, and no spin–orbit coupling, which would lower it for a heavy open-shell atom. It isn't the ion energy at which sputtering begins, since an ion passes on only part of its energy, and that has to be turned outwards.", "check_against_measurements": "Three thresholds in r²SCAN were checked against electron-beam damage. A threshold's largest part is the energy to free an atom, which was checked by 24 elements' cohesive energies, without zero-point or spin–orbit terms. In r²SCAN those are a mean of 0.36 eV (6%) off, and the differences between elements 0.51 eV (25%), of which 94% have the right sign. The three thresholds meet the marks that were set beforehand, and those differences miss theirs, of 20%. Neither check has a surface of this sort, so it's unchecked.", "slab": "Hf₃₂H₂₄N₈O₆₄, over 106 Å². The slab was cut from the bulk crystal, with 4 trilayers, of which the lowest is held. NH₃ was split on it, at places that were sought with the learned potential PET-MAD and ranked in r²SCAN+rVV10. Its back has the same ending, which is held too. A search found a rearranged form of the unmodified surface that r²SCAN+rVV10 puts 0.52 eV a cell lower, which wasn't used. Its lattice is r²SCAN+rVV10's, from our DFT code. Its free atoms were relaxed in r²SCAN in VASP, to a largest force of 0.04 eV/Å.", "threshold_in_r²SCAN": {"eV": 5.41, "between_eV": [5.377, 5.673], "found": "where the spare energy vanishes, by interpolation", "the_H_leaves_just_above_it_as": "H", "ratio_to_the_frozen_removal_energy": 1.06}, "the_kicked_atoms": {"about": "In r²SCAN, before the kick. Bonds are judged by distance, up to 1.25 times the covalent radii's sum, but none is counted between a compound's cations, and only one for an H on a non-metal. Bader's charges scatter by about 0.1 e between like atoms.", "kicked_mass_Da": 1.0, "depth_of_the_H_under_the_highest_atom_Å": 0.0, "bonds_to_the_rest_Å": {"H–N": [1.02]}, "Bader_charges_e": {"the_kicked_H": 0.41, "mean_of_the_atoms_that_hold_it": {"N": -1.41}}, "the_slab's_gap_on_these_k_points_eV": 4.31}, "frozen_removal_energy": {"about": "The energy to take the kicked atoms far away with every atom frozen, theirs and the slab's, as single points on the r²SCAN structure. The slab and the free atoms are each neutral, and each the lowest that a few starting spins led to. The other methods start from r²SCAN's electronic states, and only rVV10 has long-range dispersion. Nothing relaxes, so it's more than a desorption energy.", "eV": {"r²SCAN": 5.09, "r²SCAN+rVV10": 5.11, "PBEsol": 5.36, "RPBE": 4.96, "HSE06": 5.16}, "the_methods": "agree that it costs energy", "spread_eV": 0.4, "spread_%_of_r²SCAN's": 7.8, "moments_in_r²SCAN_μB": {"free H": 1, "the slab that is left": 1.0}}, "trials_in_r²SCAN": [{"kick_eV": 5.377, "outcome": "H comes clear, but would fall back", "after_fs": 47, "steps_calculated": 51, "highest_rise_Å": 2.32, "kinetic_energy_along_the_normal_eV": 0.01, "binding_that_remains_eV": 0.02, "spare_eV": -0.03, "gained_by_changes_of_spin_state_eV": 0.01, "drift_of_the_total_energy_%_of_the_kick": 0.4}, {"kick_eV": 5.673, "outcome": "H leaves", "after_fs": 32, "steps_calculated": 46, "highest_rise_Å": 3.29, "kinetic_energy_along_the_normal_eV": 0.23, "binding_that_remains_eV": 0.0, "spare_eV": 0.2, "gained_by_changes_of_spin_state_eV": 0.01, "drift_of_the_total_energy_%_of_the_kick": 0.4}, {"kick_eV": 7.423, "outcome": "H leaves", "after_fs": 11, "steps_calculated": 33, "highest_rise_Å": 2.62, "kinetic_energy_along_the_normal_eV": 2.11, "binding_that_remains_eV": 0.03, "spare_eV": 2.07, "gained_by_changes_of_spin_state_eV": 0.03, "drift_of_the_total_energy_%_of_the_kick": 0.3}], "the_slowest_flight_that_left": {"about": "In r²SCAN, after the kick of 5.673 eV. The rise, the kinetic energy and the pull are along the normal, for the centre of mass of the kicked atoms with any ligands that hung on them, less any that have broken away. Their moment is that within the PAW spheres, which hold only part of it.", "columns": ["fs", "rise_Å", "kinetic_energy_eV", "the_cell's_potential_energy_eV", "pull_back_eV_per_Å", "moment_μB"], "rows": [[1.75, 0.53, 3.67, 1.97, 5.07, 0.0], [4.16, 1.04, 1.44, 4.01, 2.87, 0.23], [7.81, 1.52, 0.58, 4.81, 1.02, 0.34], [13.73, 2.03, 0.29, 5.09, 0.24, 0.37], [20.73, 2.52, 0.24, 4.96, 0.03, 0.38], [28.01, 3.01, 0.23, 4.87, 0.01, 0.38]], "hardest_pull_eV_per_Å": 5.08, "at_a_rise_of_Å": 0.44, "as_H_comes_clear": {"angle_from_the_normal_deg": 39, "kinetic_energy_of_its_sideways_motion_eV": 0.15, "kinetic_energy_of_the_slab_eV": 0.42, "largest_move_of_an_atom_of_the_slab_Å": 1.32}}, "least_energy_of_a_particle_that_could_give_the_kick": {"about": "By the kinematics of one elastic head-on collision, from the r²SCAN threshold. They hold only for one direct hit from behind the atom, as by an electron that has crossed a thin foil, and aren't thresholds for a plasma's ions.", "an_ion_eV": {"He": 8.42, "Ne": 29.9, "Ar": 56.4, "Kr": 115.0, "Xe": 179.0}, "an_electron_keV": 2.48}, "tests_of_the_method": {"The frozen removal energy in r²SCAN on a shifted 2×2 mesh": {"eV": 5.09, "difference_eV": 0.0, "difference_%": 0.0}}, "structure": {"about": "In Å, with atoms counted from 0.", "cell": [[10.179, 0.0, 0.0], [0.0, 10.368, 0.0], [0.0, 0.0, 26.4]], "symbols": ["H", "H", "H", "H", "H", "H", "H", "H", "N", "N", "N", "N", "O", "O", "O", "O", "H", "H", "H", "H", "O", "O", "O", "O", "Hf", "Hf", "Hf", "Hf", "Hf", "Hf", "Hf", "Hf", "O", "O", "O", "O", "O", "O", "O", "O", "O", "O", "O", "O", "O", "O", "O", "O", "Hf", "Hf", "Hf", "Hf", "Hf", "Hf", "Hf", "Hf", "O", "O", "O", "O", "O", "O", "O", "O", "O", "O", "O", "O", "O", "O", "O", "O", "Hf", "Hf", "Hf", "Hf", "Hf", "Hf", "Hf", "Hf", "O", "O", "O", "O", "O", "O", "O", "O", "O", "O", "O", "O", "O", "O", "O", "O", "Hf", "Hf", "Hf", "Hf", "Hf", "Hf", "Hf", "Hf", "O", "O", "O", "O", "H", "H", "H", "H", "O", "O", "O", "O", "N", "N", "N", "N", "H", "H", "H", "H", "H", "H", "H", "H"], "positions": [[9.374, 1.047, 2.0], [4.287, 6.232, 2.0], [9.374, 6.232, 2.001], [4.284, 1.05, 2.001], [3.101, 7.232, 2.486], [8.188, 2.046, 2.488], [8.187, 7.23, 2.488], [3.098, 2.048, 2.49], [3.769, 6.544, 2.813], [8.857, 1.359, 2.814], [8.856, 6.543, 2.814], [3.767, 1.36, 2.815], [9.518, 9.146, 3.258], [4.428, 9.146, 3.258], [4.429, 3.962, 3.258], [9.518, 3.962, 3.258], [0.519, 5.203, 3.366], [5.608, 0.019, 3.366], [0.518, 0.019, 3.366], [5.607, 5.203, 3.37], [1.146, 5.924, 3.638], [1.145, 0.739, 3.639], [6.234, 0.739, 3.64], [6.234, 5.924, 3.642], [2.993, 4.974, 4.156], [8.082, 4.974, 4.157], [8.082, 10.158, 4.157], [2.992, 10.158, 4.157], [10.161, 2.412, 4.382], [5.071, 7.597, 4.382], [5.071, 2.412, 4.382], [10.16, 7.596, 4.382], [1.775, 3.385, 4.637], [1.775, 8.568, 4.637], [6.864, 8.569, 4.637], [6.864, 3.384, 4.637], [3.574, 6.424, 5.47], [8.664, 1.239, 5.47], [8.663, 6.423, 5.471], [3.574, 1.24, 5.471], [4.029, 9.087, 5.778], [4.03, 3.903, 5.778], [9.119, 9.086, 5.778], [9.119, 3.902, 5.778], [5.872, 1.689, 6.323], [0.783, 1.689, 6.323], [0.782, 6.873, 6.323], [5.871, 6.874, 6.324], [7.55, 2.776, 6.654], [2.46, 7.96, 6.653], [2.46, 2.776, 6.653], [7.55, 7.96, 6.654], [4.7, 5.41, 7.111], [9.79, 0.226, 7.111], [4.7, 0.226, 7.111], [9.79, 5.409, 7.111], [6.406, 4.295, 7.373], [1.316, 4.295, 7.373], [6.406, 9.479, 7.373], [1.316, 9.479, 7.373], [3.133, 6.518, 8.038], [8.222, 1.334, 8.038], [8.222, 6.518, 8.038], [3.133, 1.334, 8.038], [8.711, 9.026, 8.338], [3.621, 3.842, 8.338], [8.711, 3.842, 8.338], [3.621, 9.026, 8.338], [0.345, 0.876, 9.008], [5.434, 0.875, 9.008], [0.345, 6.059, 9.008], [5.434, 6.059, 9.008], [2.055, 4.948, 9.264], [2.055, 10.132, 9.264], [7.144, 10.132, 9.264], [7.144, 4.948, 9.264], [4.292, 2.403, 9.72], [9.382, 7.587, 9.72], [9.382, 2.403, 9.72], [4.292, 7.587, 9.72], [5.982, 3.47, 10.034], [0.892, 3.471, 10.034], [5.982, 8.655, 10.034], [0.892, 8.655, 10.034], [2.721, 6.457, 10.6], [2.721, 1.273, 10.6], [7.81, 6.457, 10.6], [7.81, 1.273, 10.6], [8.275, 9.121, 10.903], [3.185, 3.936, 10.903], [3.185, 9.121, 10.903], [8.275, 3.936, 10.903], [4.97, 6.996, 11.744], [4.97, 1.812, 11.745], [10.059, 1.812, 11.744], [10.059, 6.996, 11.744], [6.767, 2.763, 11.979], [6.766, 7.947, 11.979], [1.677, 2.763, 11.979], [1.677, 7.947, 11.979], [8.841, 0.216, 12.217], [3.752, 0.216, 12.217], [3.752, 5.4, 12.217], [8.841, 5.4, 12.217], [5.612, 4.451, 12.68], [5.612, 9.635, 12.68], [0.523, 9.635, 12.68], [0.523, 4.451, 12.68], [6.236, 5.171, 12.98], [1.146, 10.355, 12.979], [1.147, 5.171, 12.979], [6.236, 10.355, 12.979], [2.319, 6.416, 13.121], [7.409, 1.232, 13.121], [7.409, 6.416, 13.121], [2.319, 1.232, 13.121], [8.07, 9.016, 13.551], [2.981, 3.831, 13.551], [2.981, 9.015, 13.55], [8.071, 3.832, 13.551], [8.736, 8.319, 13.876], [3.648, 3.134, 13.876], [3.647, 8.318, 13.875], [8.737, 3.134, 13.876], [2.461, 4.137, 14.371], [7.55, 9.321, 14.37], [7.55, 4.137, 14.371], [2.461, 9.32, 14.37]], "held_atoms": [0, 1, 2, 3, 4, 5, 6, 7, 8, 9, 10, 11, 12, 13, 14, 15, 16, 17, 18, 19, 20, 21, 22, 23, 24, 25, 26, 27, 28, 29, 30, 31, 32, 33, 34, 35, 36, 37, 38, 39], "kicked_atoms": [124], "direction_of_the_kick": [0, 0, 1], "moves_of_over_0.2_Å_by_the_end_of_the_trial_at_5.673_eV": {"H 121": [-0.86, 0.65, 0.76], "H 124": [1.48, -0.83, 3.29]}}, "run_times": ["r²SCAN relaxation in VASP (128 atoms): 601 s on 32 vCPUs (AMD EPYC).", "single point in VASP (r²SCAN), 7 runs (127 to 128 atoms): 87 to 820 s each on 32 vCPUs (AMD EPYC).", "single points of a free atom or molecule in VASP, in several spin states (r²SCAN) (1 atoms): 19 s on 16 vCPUs (Intel Xeon).", "a leg of a r²SCAN trajectory in VASP, 3 runs (128 atoms): 3,028 to 4,218 s each on 32 vCPUs (AMD EPYC).", "single points in VASP (r²SCAN, r²SCAN+rVV10, PBEsol, RPBE), 2 runs (127 to 128 atoms): 183 to 494 s each on 32 vCPUs (AMD EPYC, Intel Xeon).", "single points of a free atom or molecule in VASP, in several spin states (r²SCAN, r²SCAN+rVV10, PBEsol, RPBE) (1 atoms): 44 s on 16 vCPUs (Intel Xeon).", "r²SCAN single point in VASP, with Bader's charges by critic2 (128 atoms): 119 s on 32 vCPUs (AMD EPYC).", "single points in VASP (r²SCAN, HSE06), 2 runs (127 to 128 atoms): 846 to 1,387 s each on 32 vCPUs (AMD EPYC).", "single points of a free atom or molecule in VASP, in several spin states (r²SCAN, HSE06) (1 atoms): 64 s on 16 vCPUs (AMD EPYC)."]}